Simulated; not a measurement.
{"formula": "Ta2RuPt", "space_group": "C2/m", "property": "relaxed structure and formation energy", "method": {"name": "r²SCAN", "program": "dft", "known_error": "On alloys and other crystals with few anions or none in our tests, it missed measured formation enthalpies by 0.05 eV per atom and volumes by 1.5% on average. Its competing phases and elements may have used any of our builds. Put on one zero, their energies agreed within 0.13 meV per atom in nine of ten, but about one magnetic run in fifty ended in another state."}, "notes": ["A learned potential took the relaxation's first steps, and DFT finished it. No distortion of lower symmetry was looked for, except any that an order of spins or orbitals brings, so the crystal may be unstable against one.", "The values with spin–orbit coupling rest on a further run, with no atom moved. All the others leave it out.", "The hull is built from a list of measured and predicted phases of these elements, in the same method. Most of those were relaxed by a learned potential and then loosely by DFT, which in a few left the potential's cell as it was.", "In our tests the cohesive energies of 22 transition metals missed by 0.4 eV per atom on average, and a compound carries its elements' errors in proportion.", "The states at the Fermi level are averaged over about 0.1 eV.", "The formation energy is relative to bcc Ta, hcp Ru and fcc Pt.", "Our list of phases has no other structure of this formula, so none was compared."], "values": {"formation_energy_eV_per_atom": -0.488, "energy_above_hull_meV_per_atom": 71, "cohesive_energy_eV_per_atom": 7.46, "band_gap_eV": 0.0, "states_at_fermi_level_per_eV_per_atom": 0.69, "unenhanced_sommerfeld_coefficient_mJ_per_K2_per_mol_of_atoms": 1.61, "density_g_per_cm3": 17.01, "volume_Å3_per_atom": 16.06, "magnetic_order": "none", "formation_energy_with_spin_orbit_eV_per_atom": -0.493, "band_gap_with_spin_orbit_eV": 0.0, "states_at_fermi_level_with_spin_orbit_per_eV_per_atom": 0.68, "dimensions_of_bonding": 3, "is_polar": false, "nearest_neighbours_Å": {"Ta–Ru": 2.71, "Ta–Pt": 2.72}, "neighbours": {"Ta": "4 Ru at 2.71 to 2.86 Å, 4 Pt at 2.72 to 2.91 Å and 4 Ta at 2.83 to 3.15 Å [anticuboctahedron]", "Ru": "8 Ta at 2.71 to 2.86 Å, 3 Pt (2 at 2.86 and 1 at 3.00 Å) and 1 Ru at 3.11 Å", "Pt": "8 Ta at 2.72 to 2.91 Å, 3 Ru (2 at 2.86 and 1 at 3.00 Å) and 1 Pt at 2.97 Å [anticuboctahedron]"}, "lowest_mixture_of_other_formulas": [{"formula": "TaPt", "space_group": "P4/mmm", "share_of_atoms": 0.5, "formation_energy_eV_per_atom": -0.69, "structure_is_by_analogy": true}, {"formula": "TaRu", "space_group": "P2/m", "share_of_atoms": 0.5, "formation_energy_eV_per_atom": -0.429, "structure_is_from": "our own calculations"}], "energy_above_that_mixture_meV_per_atom": 71}, "structure": {"cell": {"a": 9.311, "b": 5.705, "c": 4.843, "beta": 92.44}, "sites": [["Ta", "8j", 0.1281, 0.248, 0.2972], ["Ru", "4i", 0.1181, 0, 0.7829], ["Pt", "4i", 0.375, 0, 0.1801]], "relaxed_in": "r²SCAN", "before_relaxation": {"source": "a calculated one from the Alexandria database", "space_group": "C2/m", "cell": {"a": 9.331, "b": 5.74, "c": 4.886, "beta": 91.99}, "sites": [["Ta", "8j", 0.128, 0.2474, 0.2997], ["Ru", "4i", 0.1195, 0, 0.7878], ["Pt", "4i", 0.3757, 0, 0.1799]]}}, "notes_on_the_results": {"notes": ["No lower state came from starting with parallel or opposed spins. The first, coarse run had moments, which died in the relaxation."]}, "run_times": {"relaxation_and_ground_state": ["The learned potential PET-MAD, first guess at the structure, which DFT may not use (8 atoms): 12 s on 4 vCPUs (AMD EPYC).", "r²SCAN single point, 8 runs (8 atoms): from 7 s (240 k-points, light settings) to 37 s (240 k-points, spin-polarised, light settings) on 4 vCPUs, summing to 2.8 min.", "r²SCAN single point, 4 runs: from 7 s (8 atoms, 240 k-points, spin-polarised, light settings) to 17 s (16 atoms, 120 k-points, spin-polarised, light settings) on 16 vCPUs, summing to 45 s.", "r²SCAN relaxation, 3 runs (8 atoms): from 25 s (672 k-points, 7 steps) to 31 s (300 k-points, spin-polarised, 8 steps) on 16 vCPUs (Intel Xeon), summing to 82 s.", "r²SCAN single point with band energies (8 atoms, 360 k-points, bands at 468 k-points): 26 s on 16 vCPUs (Intel Xeon).", "r²SCAN single point with density of states (8 atoms, 180 k-points, 1,440-point k-mesh for the density of states): 10 s on 16 vCPUs (Intel Xeon).", "r²SCAN+SOC single point with density of states (8 atoms, 180 k-points, 1,440-point k-mesh for the density of states): 47 s on 16 vCPUs (Intel Xeon).", "Together these used 68 vCPU-minutes."]}}